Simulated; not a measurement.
{"formula": "CdZnTe2", "space_group": "P3m1", "property": "point defect", "of": {"defect": "Te vacancy", "site": ["Te", "1b", "1/3", "2/3", 0.8508]}, "method": {"name": "r²SCAN+rVV10 supercell at one k-point, searched from several starting structures in PBEsol, corrected for its size, and set against HSE06's band edges", "program": "VASP 6.6.1, with our DFT code for the band edges and the permittivity, and pydefect 0.10.1 for the correction", "known_error": "Seven anion vacancies' levels were 0.6 eV from measured ones on average; formation energies were 0.5 eV off for Schottky and Frenkel pairs, nearly all in halides, and a like calculation of neutral oxygen vacancies was 0.8 eV off."}, "notes": ["Charges from +2 to −4 were calculated, in a supercell of 48 atoms whose images lie 11.5 Å apart. There, at one mean-value k-point, away from Γ, VASP relaxed 22 defect structures with PBEsol, and then, with r²SCAN+rVV10, the best at each charge that the defect held. A relaxation stops, often at its first step in the second functional, once it is predicted to gain under 4 meV more in the first or 8 meV in the second, and that gain is counted. One that runs out of steps may have up to 50 meV left. The size correction (after Kumagai and Oba) uses a static permittivity of 10.1 to 10.5 by axis. Of two sites it is on the one that is lowest at a charge of +2, by 0.17 eV in PBEsol. Its other charges were started only there, and on another site its levels may differ.", "The remaining notes are on the crystal's structure and ground state.", "The gap in r²SCAN+rVV10 is typically 20 to 30% too narrow, by our tests.", "With spin–orbit coupling a gap in r²SCAN+rVV10 is usually too narrow, so it needn't be nearer the real one than the gap without."], "caution": "Some of these results are doubtful; see the notes after them.", "values": {"host_band_gap_eV": 1.69, "stable_charges": [2, 0, -2], "further_charges_may_be_stable": true, "transition_levels": [{"charges": "+2/0", "above_valence_band_eV": 0.21, "below_conduction_band_eV": 1.48}, {"charges": "0/-2", "above_valence_band_eV": 1.57, "below_conduction_band_eV": 0.12}], "formation_energy_with_fermi_level_at_valence_band_top_eV": {"+2": 0.54, "0": 0.95, "-1": 2.67, "-2": 4.09}, "formation_energy_with_fermi_level_in_mid_gap_eV": 0.95, "growth_for_these_energies": {"favours_the_defect": "most", "chemical_potentials_from_elements_at_0_K_eV": {"Te": -1.03}, "in_equilibrium_with": ["the phases into which the crystal would decompose, in its place", "elemental Cd", "solid CdTe from the Materials Project"]}, "opposite_growth": {"chemical_potentials_from_elements_at_0_K_eV": {"Te": 0.0}, "in_equilibrium_with": ["the phases into which the crystal would decompose, in its place", "elemental Te"], "adds_to_formation_energy_eV": 1.03}, "capture_of_a_carrier": {"charge_before": -2, "captures": "hole", "zero_phonon_line_eV": 1.42, "relaxation_energy_eV": 0.26, "mean_phonon_energy_meV": 16, "huang_rhys_factor": 15.6, "classical_barrier_to_nonradiative_capture_eV": 1.3, "emission_peak_if_radiative_eV": 1.16, "emission_width_at_300_K_eV": 0.28}}, "structure": {"cell": {"a": 4.434, "c": 7.355}, "sites": [["Cd", "1a", 0, 0, 0], ["Zn", "1b", "1/3", "2/3", 0.4924], ["Te", "1a", 0, 0, 0.3819], ["Te", "1b", "1/3", "2/3", 0.8508]], "relaxed_in": "r²SCAN+rVV10", "starting_structure": "a calculated one from the Alexandria database"}, "ground_state": {"method": "r²SCAN+rVV10", "program": "our DFT code", "energy_above_hull_meV_per_atom": 25, "magnetic_order": "none"}, "notes_on_the_results": {"notes": ["Aligned by the mean electrostatic potential, HSE06's valence-band top lies 0.23 eV below r²SCAN+rVV10's, and its conduction-band bottom 0.22 eV above r²SCAN+rVV10's, whose gap is 1.24 eV with the supercell's settings. These values leave out spin–orbit coupling, which narrows the ground state's gap by 0.27 eV. Unless it is said below, a deep level stays put while those edges move, so its depth changes by that edge's shift.", "The level (+2/0) is where those two charges cross, but the charge +1 may be stable between them, since not every starting structure settled in the search for a distortion that traps its electron. The charge of 0 may not be stable at all, since the state at a charge of +1 may lie lower. The level (0/−2) takes more than one electron at once (negative U), and there the charge −1 lies 0.15 eV higher.", "At a charge of +2, its nearest Zn (at first 2.64 Å away) moves about 0.65 Å outwards, and its 3 nearest Cd (at first 2.79 Å away) move about 0.5 Å outwards. At a charge of 0, its nearest Zn (at first 2.64 Å away) moves about 0.7 Å outwards, and its 3 nearest Cd (at first 2.79 Å away) move about 0.75 Å inwards. At a charge of −2, one Cd atom nearby moves 1.9 Å towards the site, and then has 1 Zn at 2.58 Å, 2 Cd at 3.02 to 3.13 Å and 2 Te at 3.06 Å.", "These energies put the crystal 25 meV per atom above its competing phases of other formulas, which is within the functional's error, so it is taken as level with them, which narrows the chemical potentials' range or fixes them.", "At a charge of −2 the defect can capture a hole from the valence-band top, which frees 1.42 eV. The atoms then move, by 4.4 amu^½ Å in mass-weighted distance, and give 0.26 eV to phonons, so the emission peaks at 1.16 eV. Of that relaxation, 0.05 eV is the correction for the cell's size, mostly for the ions' polarisation beyond it. The motion and its forces are only those within the cell. By the forces that set off that motion, the phonons' mean energy is 16 meV, and so the Huang–Rhys factor is 16. That makes the band 0.15 eV wide at half its height in the cold, and 0.28 eV at 300 K. The two states' parabolas cross 1.3 eV up, which is the classical barrier to capture without light. Any error in HSE06's gap passes into these energies. This capture is at the level (−1/−2), 1.42 eV above the valence-band top and 0.27 eV below the conduction-band bottom. That isn't among the levels above, since the state at a charge of −1 misses being stable by 0.15 eV where it comes nearest. In that state, with one unpaired electron and 61% of the atoms' spin on one Zn, three Cd and one Te, one Cd atom nearby moves 1.7 Å towards the site, and then has 1 Zn at 2.83 Å, 2 Cd at 2.99 to 3.06 Å and 2 Te at 3.01 Å. Stiff modes rule the phonons' mean energy, so the Huang–Rhys factor is a lower bound. In our tests in GaN, this method's emission peaks were 0.15 to 0.9 eV too low.", "That near the conduction-band bottom, and at so high a charge, (0/−2) may not lie in the gap at all, given the error of the correction for the cell's size. Not every starting structure settled in the search for a distortion that traps an electron at a charge of +2, so a lower state at a charge of +1 may have been missed.", "These further numbers aren't settled. With a calculated band mass of 0.12 free-electron masses, a hydrogen-like model would bind the electron at a charge of +1 by roughly 0.065 eV.", "With the Fermi level at the valence-band top, the formation energy is 6.95 eV at a charge of −3 and 9.40 eV at −4. By these runs those charges are never stable, and in a larger cell the defect may not keep them.", "The level (+2/0) lies inside r²SCAN's own valence band, and would leave the gap if it moved with that edge to HSE06's. The level (0/−2) lies inside r²SCAN's own conduction band, and would leave the gap if it moved with that edge to HSE06's. Only the nearest neighbours are listed, so longer bonds may be left out.", "The remaining notes are on the crystal's structure and ground state.", "Another structure of this formula, one from the Materials Project in space group I-42d, lies 22 meV per atom below the crystal."]}, "run_times": {"this_property": ["Our DFT code, r²SCAN single point, 2 runs (4 atoms): 3 s (75 k-points) and 6 s (375 k-points) on 4 vCPUs (AMD EPYC).", "Our DFT code, r²SCAN single point with band energies, 2 runs (4 atoms, 75 k-points): 4 s (bands at 7 k-points) and 7 s (bands at 68 k-points) on 4 vCPUs (AMD EPYC).", "Our DFT code, HSE06 single point (4 atoms, 144 k-points): 20 s on 16 vCPUs (AMD EPYC).", "Our DFT code, r²SCAN single point with band energies (4 atoms, 196 k-points, bands at 4 k-points): 6 s on 4 vCPUs (AMD EPYC).", "Our DFT code, r²SCAN DFPT Γ-point phonons, permittivity and Born charges with their ground state (4 atoms, 240 k-points, 756-point k-mesh for the density and further k-points of its own for the field's response): 38 s on 16 vCPUs (AMD EPYC).", "pydefect, finite-size charge corrections, 25 runs: 2 to 4 s each on 4 vCPUs (AMD EPYC), summing to 65 s.", "Its runs, timed or not, include those on the perfect crystal, and any on an element, but not those behind its hull of competing phases."]}}